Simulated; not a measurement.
{"formula": "ZrNiSn", "space_group": "F-43m", "property": "relaxed structure and ground state", "method": {"name": "r²SCAN0", "program": "dft", "in_general": "The crystal is relaxed with density functional theory in a plane-wave PAW code, using r²SCAN0, a hybrid of r²SCAN with a quarter of exact exchange, with spin. DFT starts from a learned potential's guess (PET-MAD or PET-OMat) where that lies near the starting structure, and from the starting structure too where the guess goes far. A few collinear magnetic orders are tried wherever a moment survives, and the relaxation keeps the starting symmetry unless such an order lowers it. All this is at 0 K, for perfectly ordered crystals, without zero-point energy, spin–orbit coupling, a Hubbard U or long-range dispersion forces. Here r²SCAN relaxes each crystal first and searches its magnetic orders. r²SCAN0 then relaxes it again on a coarser k-mesh, and its energy is corrected to the usual mesh by the change that r²SCAN shows between the two. In HSE06, where we tested it, that leaves an error of about 2 meV per atom in an insulator, and up to 20 in a metal. Where both functionals give a crystal no moments and a gap of over 0.15 eV, and r²SCAN shows that the coarser mesh displaces its structure, that is corrected in the same way.", "caveats": ["Elemental Ni's magnetic order and energy are in doubt, since its d orbitals have several states. In our tests in HSE06, a ferromagnet of lower symmetry lay 0.05 eV per atom below the cubic one that was compared."]}, "notes": ["Elemental Ni's magnetic order and energy are in doubt, since its d orbitals have several states. In our tests in HSE06, a ferromagnet of lower symmetry lay 0.05 eV per atom below the cubic one that was compared."], "values": {"volume_Å3_per_atom": 18.72, "density_g_per_cm3": 7.94, "formation_energy_eV_per_atom": -0.794, "band_gap_eV": 1.28, "least_direct_gap_eV": 2.05, "magnetic_order": "none"}, "structure": {"cell": {"a": 6.079}, "sites": [["Zr", "4a", 0, 0, 0], ["Ni", "4c", 0.25, 0.25, 0.25], ["Sn", "4b", 0.5, 0.5, 0.5]], "relaxed_in": "r²SCAN0", "starting_structure": "a calculated one from the Materials Project", "before_relaxation": {"space_group": "F-43m", "cell": {"a": 6.115}, "sites": [["Zr", "4a", 0, 0, 0], ["Ni", "4c", 0.25, 0.25, 0.25], ["Sn", "4b", 0.5, 0.5, 0.5]]}}, "notes_on_the_results": {"notes": ["Relaxed ZrNiSn: space group F-43m, 3 atoms in the primitive cell, 18.72 Å³ per atom, 7.94 g/cm³", "Neighbours: Zr has 4 Ni at 2.63 Å and 6 Sn at 3.04 Å. Ni has 4 Zr at 2.63 Å and 4 Sn at 2.63 Å. Sn has 4 Ni at 2.63 Å and 6 Zr at 3.04 Å.", "Formation energy: −0.794 eV per atom, from ω-Zr (space group P6/mmm; r²SCAN0 puts this form 18 meV per atom lower than hcp Zr), fcc Ni (space group Fm-3m, antiferromagnetic in the lowest state that our search found in r²SCAN0, unlike the real metal) and grey Sn (space group Fd-3m).", "Magnetism: no moments. No lower state with moments came from a search in r²SCAN, or from a start with high spins in r²SCAN0.", "r²SCAN had relaxed the crystal to 19.05 Å³ per atom.", "Band gap (r²SCAN0): 1.28 eV, indirect, from Γ to X. The least direct gap is 2.05 eV, at X. On this structure r²SCAN's gap is 0.63 eV, and its least direct gap is 1.16 eV."]}, "run_times": {"this_calculation": ["r²SCAN single point, 5 runs (3 atoms): from 2 s (5×5×5 k-mesh) to 11 s (6×6×6 k-mesh, spin-polarised) on 4 vCPUs, summing to 30 s.", "r²SCAN relaxation (3 atoms, 7×7×7 k-mesh, 4 steps): 12 s on 4 vCPUs (Intel Xeon).", "r²SCAN0 single point, 4 runs (3 atoms): from 15 s (7×7×7 k-mesh) to 29 s (5×5×5 k-mesh, spin-polarised) on 16 vCPUs (AMD EPYC), summing to 86 s.", "r²SCAN0 relaxation (3 atoms, 5×5×5 k-mesh, 4 steps): 45 s on 16 vCPUs (AMD EPYC).", "r²SCAN single point with band energies, 2 runs (3 atoms, 7×7×7 k-mesh): 4 s (bands at 6 k-points) and 8 s (bands at 83 k-points) on 4 vCPUs (AMD EPYC).", "r²SCAN0 single point with band energies (3 atoms, 7×7×7 k-mesh, bands at 2 k-points): 36 s on 16 vCPUs (AMD EPYC).", "Together these used 48 vCPU-minutes."]}}